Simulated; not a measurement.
{"formula": "V6BP2", "space_group": "P-62m", "property": "orbital make-up of the electronic states", "method": {"name": "r²SCAN, with Löwdin's projections of the states", "program": "our DFT code", "known_error": "In our tests on 61 crystals, our DFT code and VASP agreed within 0.05 eV on a centre and 1 point on a share nine times in ten, but another choice of orbitals often changes a share by 10 to 60% of itself, and typically moves a centre by 0.1 eV, or by 0.3 for an early metal's d and 0.7 for a metal's p."}, "notes": ["Our DFT code projects the states on free atoms' orbitals, made orthogonal by Löwdin's method, and our own script averages over energy, so counts and shares are approximate.", "A shell's centre is the mean energy of the middle 80% of its filled states, over all its element's atoms, and its marks are the means around their 10% and 90% points. Its count includes its share of the bonds, so a formally empty shell has one too.", "Energies are from the Fermi level, and states are counted down to −17 eV. A shell may have gaps between its marks, so its centre is a mean and needn't be a level. Weight in a distant band can pull a mark far out, and the centre too.", "Densities of states are of both spins, and are converged to about 5%, except beside narrow peaks and in dips. Those at the Fermi level are averaged over about 0.1 eV, so beside a steep edge they take in its tail.", "The rest of the states lies in shells that aren't named, such as most elements' outer s, or in no orbital, as between the atoms. Most metals' empty p shells aren't projected on, so their neighbours' counts and shares take in part of that weight."], "values": {"filled_shells": {"V 3d": {"electrons_per_atom": 4.0, "centre_eV": -2.06, "lower_mark_eV": -5.3, "upper_mark_eV": -0.3}, "B 2p": {"electrons_per_atom": 2.8, "centre_eV": -3.33, "lower_mark_eV": -5.0, "upper_mark_eV": -1.8}, "P 3p": {"electrons_per_atom": 3.7, "centre_eV": -4.97, "lower_mark_eV": -6.6, "upper_mark_eV": -2.7}}, "states_at_the_fermi_level_per_eV_per_atom": 0.59, "mean_states_per_eV_per_atom_in_ranges_from_the_fermi_level": {"−1.5 to 0 eV": 0.67, "−0.3 to 0 eV": 1.0, "0 to 0.3 eV": 0.64, "0 to 1.5 eV": 0.82}, "shares_at_the_fermi_level_percent": {"V 3d": 90, "P 3p": 3, "B 2p": 1, "the rest": 6}, "states_at_the_fermi_level_per_eV_per_atom_of_its_element": {"V 3d": 0.79, "B 2p": 0.064, "P 3p": 0.079}}, "structure": {"cell": {"a": 6.262, "c": 3.137}, "sites": [["V", "3f", 0.3832, 0, 0], ["V", "3g", 0.7566, 0, 0.5], ["B", "1a", 0, 0, 0], ["P", "2d", "1/3", "2/3", 0.5]], "relaxed_in": "r²SCAN", "starting_structure": "a calculated one from the Open Quantum Materials Database"}, "ground_state": {"method": "r²SCAN", "program": "our DFT code", "energy_above_hull_meV_per_atom": 104, "magnetic_order": "none"}, "notes_on_the_results": {"notes": ["Within 1.5 eV of the Fermi level the density of states, per eV and atom and averaged over about 0.1 eV, is highest (1.53) at the upper end of that range. Within 1.5 eV of the Fermi level it is lowest (0.29) at −0.95 eV."]}, "run_times": {"this_property": ["Our DFT code, r²SCAN single point with density of states (9 atoms, 539 k-points, 3,024-point k-mesh for the density of states): 54 s on 4 vCPUs (Intel Xeon)."]}}